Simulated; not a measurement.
{"formula": "Li4CrO(PO4)2", "space_group": "P-1", "property": "relaxed structure and formation energy", "method": {"name": "r²SCAN+U (U = 1 eV on Cr)", "program": "dft", "known_error": "On oxides and halides with a U in our tests, it missed measured formation enthalpies by 0.03 eV per atom and volumes by 1% on average. Its competing phases and elements may have used any of our builds. Put on one zero, their energies agreed within 0.13 meV per atom in nine of ten, but about one magnetic run in fifty ended in another state."}, "notes": ["A learned potential took the relaxation's first steps, and DFT finished it. No distortion of lower symmetry was looked for, except any that an order of spins or orbitals brings, so the crystal may be unstable against one.", "The hull is built from a list of measured and predicted phases of these elements, in the same method. Most of those were relaxed by a learned potential and then loosely by DFT, which in a few left the potential's cell as it was.", "The energies of the metals with a U, and of O₂, F₂ and Cl₂, each have a shift that is fitted to measured formation enthalpies.", "A label such as Li1 counts that element's sites, in the structure's order.", "The formation energy is relative to bcc Li, Cr's fitted energy, black P (measured enthalpies usually start from red P or else from white P, which lies higher) and O₂'s fitted energy.", "r²SCAN+U can choose the wrong magnetic order, or give one to a crystal that really has none.", "With a U, an order of the d orbitals can distort a crystal far more than it really does."], "caution": "Some of these results are doubtful; see the notes after them.", "values": {"formation_energy_eV_per_atom": -2.492, "energy_above_hull_meV_per_atom": 38, "band_gap_eV": 0.43, "gap_is_direct": false, "least_direct_gap_eV": 0.46, "density_g_per_cm3": 2.87, "volume_Å3_per_atom": 10.32, "magnetic_order": "ferromagnetic", "kind_of_order_is_decided_in_this_method": false, "net_moment_μB_per_formula_unit": 2.0, "dimensions_of_bonding": 3, "is_polar": false, "nearest_neighbours_Å": {"P–O": 1.51, "Cr–O": 1.77, "Li–O": 1.8}, "neighbours": {"Li1 and Li2": "6 O at 2.07 to 2.42 Å", "Li3": "5 O (2 at 1.80 to 1.93 and 3 at 2.19 to 2.31 Å, the nearest two 112° apart) [distorted LiO₅ square pyramid]", "Li4": "6 O at 2.06 to 2.45 Å", "Li5": "5 O (2 at 1.80 to 1.89 and 3 at 2.21 to 2.46 Å, the nearest two 117° apart)", "Cr1 and Cr2": "6 O at 1.77 to 1.97 Å [CrO₆ octahedron, uneven bonds]", "P1 and P2": "4 O at 1.51 to 1.58 Å", "O1, O4, O7 and O8": "1 P at 1.57 to 1.58 Å, 1 Cr at 1.95 to 1.97 Å and 2 Li at 2.06 to 2.31 Å", "O2": "1 P at 1.52 Å and 3 Li (1 at 1.93, 1 at 2.10 and 1 at 2.18 Å)", "O3, O6 and O9": "1 P at 1.51 to 1.52 Å and 3 Li (1 at 1.80 to 1.89 and 2 at 2.20 to 2.45 Å)", "O5": "2 Cr at 1.77 and 1.78 Å (140° apart) and 2 Li at 2.24 and 2.46 Å"}, "shortest_distances_of_other_pairs_Å": {"Li–Li": 2.68, "Li–Cr": 3.15, "Cr–Cr": 3.34}, "lowest_mixture_of_other_formulas": [{"formula": "Li3PO4", "space_group": "Pmn2_1", "share_of_atoms": 0.571, "formation_energy_eV_per_atom": -2.662, "structure_is_from": "the Materials Project"}, {"formula": "LiCrP2O7", "space_group": "P2_1", "share_of_atoms": 0.295, "formation_energy_eV_per_atom": -2.537, "structure_is_from": "the Materials Project"}, {"formula": "LiCr3O8", "space_group": "Pnnm", "share_of_atoms": 0.107, "formation_energy_eV_per_atom": -1.922, "structure_is_from": "the Materials Project"}, {"formula": "CrO2", "space_group": "P4_2/mnm", "share_of_atoms": 0.027, "formation_energy_eV_per_atom": -2.077, "structure_is_from": "the Materials Project"}], "energy_above_that_mixture_meV_per_atom": 38}, "structure": {"cell": {"a": 6.681, "b": 6.951, "c": 7.852, "alpha": 89.53, "beta": 64.87, "gamma": 89.99}, "sites": [["Li", "1a", 0, 0, 0], ["Li", "1d", 0.5, 0, 0], ["Li", "2i", 0.1064, 0.7334, 0.3024], ["Li", "2i", 0.2442, 0.4917, 0.4974], ["Li", "2i", 0.369, 0.8028, 0.7535], ["Cr", "1c", 0, 0.5, 0], ["Cr", "1e", 0.5, 0.5, 0], ["P", "2i", 0.1264, 0.2027, 0.2465], ["P", "2i", 0.3979, 0.2586, 0.7036], ["O", "2i", 0.0112, 0.7412, 0.8669], ["O", "2i", 0.0354, 0.3142, 0.4298], ["O", "2i", 0.1271, 0.9859, 0.2465], ["O", "2i", 0.1796, 0.3798, 0.7602], ["O", "2i", 0.237, 0.5822, 0.0254], ["O", "2i", 0.3448, 0.0674, 0.809], ["O", "2i", 0.3769, 0.2596, 0.1316], ["O", "2i", 0.4363, 0.6231, 0.2431], ["O", "2i", 0.499, 0.2615, 0.4915]], "relaxed_in": "r²SCAN+U (U = 1 eV on Cr)", "before_relaxation": {"source": "a calculated one from the Materials Project", "space_group": "C2/m", "cell": {"a": 14.491, "b": 6.769, "c": 7.082, "beta": 90.25}, "sites": [["Li", "4e", 0.25, 0.25, 0], ["Li", "4h", 0, 0.246, 0.5], ["Li", "4i", 0.0979, 0, 0.7384], ["Li", "4i", 0.3751, 0, 0.8037], ["Cr", "4f", 0.25, 0.25, 0.5], ["P", "4i", 0.1271, 0, 0.2044], ["P", "4i", 0.3976, 0, 0.2581], ["O", "4i", 0.0352, 0, 0.3115], ["O", "4i", 0.1295, 0, 0.9897], ["O", "4i", 0.2379, 0, 0.5821], ["O", "4i", 0.3467, 0, 0.068], ["O", "4i", 0.4974, 0, 0.7363], ["O", "8j", 0.1298, 0.3085, 0.6245], ["O", "8j", 0.1828, 0.1938, 0.2609]]}}, "notes_on_the_results": {"notes": ["The crystal's relaxation began in space group C2/m with 32 atoms in the primitive cell, and didn't keep that symmetry.", "Through their 6 O, Li1, Li2 and Li4 each share edges with 4 Li and 2 P, and corners with 2 Li (Li–O–Li 100 to 103°), 2 Cr and 2 P. Through their 5 O, Li3 and Li5 each share edges with 2 Li and 2 Cr, and corners with 3 Li (Li–O–Li 100 to 113°) and 4 P. Through its 6 O, each Cr shares edges with 4 Li, and corners with 4 Li, 2 Cr (Cr–O–Cr 140°) and 4 P. Through its 4 O, each P shares edges with 2 Li, and corners with 6 Li and 2 Cr.", "No other structure of this formula was found to lie lower.", "The magnetic order is undecided, since the lowest states are too close to rank with confidence.", "Occupations of the d shells' natural orbitals, out of 1 for each spin, with U = 1 eV on Cr: Cr1, majority 0.98, 0.87, 0.54, 0.39, 0.35 and minority 0.33, 0.29, 0.18, 0.15, 0.12; Cr2, majority 0.98, 0.88, 0.59, 0.39, 0.34 and minority 0.33, 0.28, 0.16, 0.15, 0.11.", "The electrons with a U may settle in several states, and this is the lowest that a search found in this cell. The orbitals with a U have less symmetry than the starting structure, and the atoms were free to follow.", "The band gap is indirect, from the zone-boundary point k = (0.5, −0.5, 0) to the zone-boundary point k = (0, 0, 0.5). Both edges of the gap belong to the majority spin. The least direct gap within one spin lies at the zone-boundary point k = (0.5, 0, 0). Here k is in the reciprocal axes of the conventional cell.", "In our tests on oxides of tetravalent or pentavalent Cr, so narrow a gap in r²SCAN with a U was typically a quarter of HSE06's. So it may be several times too narrow, though the only one that we could set against measurement was too wide."]}, "run_times": {"relaxation_and_ground_state": ["The learned potential PET-OMat, first guess at the structure, which DFT may not use (32 atoms): 12 s on 4 vCPUs (Intel Xeon).", "r²SCAN+U single point, 44 runs: from 8 s (32 atoms, 36 k-points, light settings) to 6.3 min (64 atoms, 96 k-points, spin-polarised) on 16 vCPUs, summing to 42 min.", "r²SCAN+U search for the lowest filling of the orbitals, 3 runs (32 atoms, spin-polarised, light settings): from 37 s (12 k-points) to 5.4 min (9 k-points) on 4 vCPUs (Intel Xeon), summing to 9.4 min.", "r²SCAN+U relaxation, 9 runs (spin-polarised): from 37 s (32 atoms, 72 k-points, 2 steps) to 8.2 min (128 atoms, 16 k-points, 15 steps) on 16 vCPUs, summing to 28 min.", "r²SCAN+U single point with band energies, 3 runs (32 atoms, 192 k-points, spin-polarised): from 64 s (bands at 30 k-points) to 1.8 min (bands at 203 k-points) on 16 vCPUs (Intel Xeon), summing to 4.4 min.", "Together these used 21 vCPU-hours."]}}